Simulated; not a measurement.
{"formula": "In7Te10", "space_group": "R32", "property": "spin–orbit splittings at the band edges", "method": {"name": "r²SCAN with spin–orbit coupling", "program": "dft", "known_error": "In our tests on 11 semiconductors with no atom heavier than tellurium, r²SCAN's split-off energies were typically 5% under the measured ones (in Carrier and Wei, arXiv:cond-mat/0403409), while its gaps are usually too narrow, and its spin splittings have had only one test against measurement (Sakano et al., arXiv:1205.3005)."}, "notes": ["The bands, and so the gap, were made self-consistent with spin–orbit coupling, with no atom moved.", "Coordinates of k are in the reciprocal axes of the conventional cell.", "The remaining notes are on the crystal's structure and ground state.", "The gap in r²SCAN+rVV10 is typically 20 to 30% too narrow, by our tests.", "With spin–orbit coupling a gap in r²SCAN+rVV10 is usually too narrow, so it needn't be nearer the real one than the gap without."], "caution": "The crystal's structure or ground state is in some doubt; see the notes after the results.", "structure": {"cell": {"a": 14.998, "c": 19.016}, "sites": [["In", "6c", 0, 0, 0.073], ["In", "18f", -0.001, 0.5789, 0.2512], ["In", "18f", 0.0833, 0.8884, 0.2699], ["Te", "6c", 0, 0, 0.3362], ["Te", "9d", 0.402, 0, 0], ["Te", "9e", 0.8366, 0, 0.5], ["Te", "18f", 0.0297, 0.5642, 0.398], ["Te", "18f", 0.0444, 0.1933, 0.1299]], "relaxed_in": "r²SCAN+rVV10", "starting_structure": "a measured one from the Crystallography Open Database"}, "values": {"r²SCAN_gap_without_the_coupling_eV": 1.37, "r²SCAN_gap_with_the_coupling_eV": 1.26, "valence_top_at": "near k = (0.04, 0.04, 0)", "conduction_bottom_at": "near k = (0, 0, 0.03)", "valence_spin_splitting_meV": 9, "valence_spin_splitting_coefficient_α_eV_Å": 0.18, "conduction_spin_splitting_meV": 6, "conduction_spin_splitting_coefficient_α_eV_Å": 0.31}, "ground_state": {"method": "r²SCAN+rVV10", "program": "dft", "energy_above_hull_meV_per_atom": 0, "magnetic_order": "none"}, "notes_on_the_results": {"notes": ["Without the coupling, neither edge is a threefold level that lies clear of the other bands, so no split-off energy is given.", "Spins at the valence edge: the band's two branches lie 8.5 meV apart. The edge lies 0.035 Å⁻¹ from Γ, where time reversal makes them meet, and 1.6 meV higher than the band there. Near Γ they part by 2αk, with a linear coefficient α of 0.18 eV Å along [0 0 1] and 0.14 across it. The spins point towards the point or away from it, in a radial pattern. Their component along any one axis makes up at most 36% of their squared length, with each direction of k weighted by its splitting squared. By the same measure, Rashba's pattern makes up 0%.", "Spins at the conduction edge: the band's two branches lie 6.3 meV apart. The edge lies 0.010 Å⁻¹ from Γ, where time reversal makes them meet, and under 1 meV lower than the band there. Near Γ they part by 2αk, with a linear coefficient α of 0.31 eV Å along [0 0 1] and next to nothing across it. The spins keep mostly to one axis, along [0 0 1]. Their component along it makes up 100% of their squared length, with each direction of k weighted by its splitting squared. By the same measure, Rashba's pattern makes up 0%.", "The remaining notes are on the crystal's structure and ground state.", "The ground state's band edges weren't searched for again with spin–orbit coupling, so its gap with that may be too wide."]}, "run_times": {"this_property": ["r²SCAN single point, 2 runs (34 atoms): 18 s (3×3×3 k-mesh) and 24 s (32 k-points) on 16 vCPUs.", "r²SCAN single point with band energies, 3 runs (34 atoms, 3×3×3 k-mesh): from 35 s (bands at 15 k-points) to 56 s (bands at 32 k-points) on 16 vCPUs (AMD EPYC), summing to 2.1 min.", "r²SCAN+SOC single point with band energies (34 atoms, 3×3×3 k-mesh, with a search for the band edges over many further k-points): 5.6 min on 16 vCPUs (AMD EPYC).", "Together these used 2.2 vCPU-hours."]}}